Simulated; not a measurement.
{"series": "XPS lines: Impurities in place of O at interface 2, in a stack of amorphous HfO₂ and amorphous SiO₂ between TiN(001) electrodes with 1.7 more O per nm², by the element", "what_changes": "the element. The atom with the hole differs too, as each member says", "about": "These values are gathered from the members' own records, and the series may have further members that aren't given here. A pair of members is compared in the methods that have both. The methods disagree on it if two put it in opposite orders, each by more than any stated margin, and it's otherwise too close to tell if one is within that margin. Signs are counted likewise. A percentage is null where the mean size is within the margin. Agreement between methods doesn't show that they're right.", "quantities": [{"quantity": "the change that the defect makes in an atom's O 1s binding energy, in eV", "methods_and_checks": ["XPS binding energies by ΔSCF in VASP 6.6.1, with plane waves to 420 eV and PAW potentials, in the meta-GGA r²SCAN, the meta-GGA LAK and the GGA PBEsol, each self-consistent. A binding energy is the total energy with one core electron taken from one atom, less the ground state's, with the atoms held. The valence electrons relax about the hole. The hole is spherical and has no spin, and the other core electrons are frozen, so there are no multiplets, spin–orbit splittings, satellites or widths. The structures were relaxed beforehand in our DFT code's r²SCAN. The runs have the one k-point (¼, ¼, 0), 0.2 eV of Gaussian smearing and no spin. The electron goes to the Fermi level, so the cell stays neutral. The hole's periodic images are removed by this study's own model of a Gaussian charge between grounded plates, with the oxide's calculated optical permittivity. The metal's electrons screen the hole, partly on its own atom, whose gain is counted in the bands within about 1 eV of the Fermi level. Holes are made only in the metal and within about 5.5 Å of it, since in so small a cell a further one and its images can pull the oxide's conduction band down to the Fermi level. The defect has the lowest form that a search found near its site, from starts that were built by rule or proposed by learned potentials. It's named as it was built, and its bonds show what it became. Only a few of the added and near atoms have a hole. Most near ones were picked for a bond to an added atom or for the largest change of their potential in our DFT code, so they aren't typical. The Fermi level sets its charge. Its own images are removed by that model too, with the static permittivity and a charge that is fitted to the far atoms' levels. Each binding energy is calculated as a difference from the same line in a gas, and put on an absolute scale by the measured O 1s at 539.9 eV in H₂O (as given in Huang, J. Chem. Theory Comput., 20, 7990, 2024). A shift uses no measured value. Against measurements, this study's HSE06 values (r²SCAN's at metals) were off on average by 0.32 eV (28.4%) in 55 shifts of atoms at interfaces or defects (with the right sign in 50 of the 51 of 0.3 eV or more), 0.33 eV (12.1%) in 16 shifts between layers (with the right sign in 16 of the 16 of 0.3 eV or more) and 0.42 eV (42% of a typical shift of 1 eV) in 38 lines counted from another element's or from a metal's Fermi level. Our marks are 25% with nine right signs in ten for each of the first two groups, and 0.5 eV for the third. By those, the first misses. Without GeO₂'s values, whose miss led us to change Ge's PAW file, the first group was 0.29 eV (26.6%) off, and the first misses. 49 more measured values have no calculated one. A measured peak's assignment to a bonding is itself often inferred, and some were measured on another shell, as Ga's and Ge's 3d. Of the shifts in the first two groups, O's 12 were 0.50 eV (32.1%) off. As a test of the frozen core, HSE06's shifts between gas molecules were set against all-electron ΔSCF in PySCF: O 1s was, on average over 15 shifts, 0.02 eV (1%) off. Each value is one atom's, in one small model, and atoms of one bonding differ by a few tenths of an eV in a glass. The core is frozen but for the hole."], "members": [{"member": "F in place of O (built at O279), 2.1 Å into the amorphous SiO₂ from the electrode's outer plane at interface 2: O255, 2.5 Å from the defect's centre, with bonds to two Si", "r²SCAN": 0.69, "LAK": 0.72, "PBEsol": 0.65}, {"member": "N in place of O (built at O279), 2.1 Å into the amorphous SiO₂ from the electrode's outer plane at interface 2: O255, 2.7 Å from the defect's centre, with bonds to two Si", "r²SCAN": -0.41, "LAK": -0.42, "PBEsol": -0.36}], "agreement": {"margin": 0.1, "all methods": {"on_each_member's_sign": {"agree": 2, "disagree": 0}, "on_each_pair's_order": {"agree": 1, "disagree": 0}}, "LAK against r²SCAN": {"on_each_member's_sign": {"agree": 2, "disagree": 0}, "on_each_pair's_order": {"agree": 1, "disagree": 0}, "mean_difference": 0.01, "mean_absolute_difference_as_percent_of_the_mean_size": 3.6, "mean_absolute_difference_in_changes_between_members_as_percent_of_their_mean_size": 3.6}, "PBEsol against r²SCAN": {"on_each_member's_sign": {"agree": 2, "disagree": 0}, "on_each_pair's_order": {"agree": 1, "disagree": 0}, "mean_difference": 0.005, "mean_absolute_difference_as_percent_of_the_mean_size": 8.2, "mean_absolute_difference_in_changes_between_members_as_percent_of_their_mean_size": 8.2}}}, {"quantity": "the change that the defect makes in an atom's Si 2p binding energy, in eV", "methods_and_checks": ["XPS binding energies by ΔSCF in VASP 6.6.1, with plane waves to 420 eV and PAW potentials, in the meta-GGA r²SCAN, the meta-GGA LAK and the GGA PBEsol, each self-consistent. A binding energy is the total energy with one core electron taken from one atom, less the ground state's, with the atoms held. The valence electrons relax about the hole. The hole is spherical and has no spin, and the other core electrons are frozen, so there are no multiplets, spin–orbit splittings, satellites or widths. The structures were relaxed beforehand in our DFT code's r²SCAN. The runs have the one k-point (¼, ¼, 0), 0.2 eV of Gaussian smearing and no spin. The electron goes to the Fermi level, so the cell stays neutral. The hole's periodic images are removed by this study's own model of a Gaussian charge between grounded plates, with the oxide's calculated optical permittivity. The metal's electrons screen the hole, partly on its own atom, whose gain is counted in the bands within about 1 eV of the Fermi level. Holes are made only in the metal and within about 5.5 Å of it, since in so small a cell a further one and its images can pull the oxide's conduction band down to the Fermi level. The defect has the lowest form that a search found near its site, from starts that were built by rule or proposed by learned potentials. It's named as it was built, and its bonds show what it became. Only a few of the added and near atoms have a hole. Most near ones were picked for a bond to an added atom or for the largest change of their potential in our DFT code, so they aren't typical. The Fermi level sets its charge. Its own images are removed by that model too, with the static permittivity and a charge that is fitted to the far atoms' levels. Each binding energy is calculated as a difference from the same line in a gas, and put on an absolute scale by the measured Si 2p at 107.3 eV in SiH₄ (as given in Ozaki, arXiv:1607.05544, 2016). A shift uses no measured value. Against measurements, this study's HSE06 values (r²SCAN's at metals) were off on average by 0.32 eV (28.4%) in 55 shifts of atoms at interfaces or defects (with the right sign in 50 of the 51 of 0.3 eV or more), 0.33 eV (12.1%) in 16 shifts between layers (with the right sign in 16 of the 16 of 0.3 eV or more) and 0.42 eV (42% of a typical shift of 1 eV) in 38 lines counted from another element's or from a metal's Fermi level. Our marks are 25% with nine right signs in ten for each of the first two groups, and 0.5 eV for the third. By those, the first misses. Without GeO₂'s values, whose miss led us to change Ge's PAW file, the first group was 0.29 eV (26.6%) off, and the first misses. 49 more measured values have no calculated one. A measured peak's assignment to a bonding is itself often inferred, and some were measured on another shell, as Ga's and Ge's 3d. Of the shifts in the first two groups, Si's 36 were 0.20 eV (10.8%) off. As a test of the frozen core, HSE06's shifts between gas molecules were set against all-electron ΔSCF in PySCF: Si 2p was, on average over 5 shifts, 0.26 eV (12%) too large. Each value is one atom's, in one small model, and atoms of one bonding differ by a few tenths of an eV in a glass. The core is frozen but for the hole."], "members": [{"member": "F in place of O (built at O279), 2.1 Å into the amorphous SiO₂ from the electrode's outer plane at interface 2: Si283, bonded to the added F, with bonds to three O and one F", "r²SCAN": 1.39, "LAK": 1.44, "PBEsol": 1.3}, {"member": "N in place of O (built at O279), 2.1 Å into the amorphous SiO₂ from the electrode's outer plane at interface 2: Si283, bonded to the added N, with bonds to three O and one N", "r²SCAN": -0.91, "LAK": -0.95, "PBEsol": -0.83}], "agreement": {"margin": 0.1, "all methods": {"on_each_member's_sign": {"agree": 2, "disagree": 0}, "on_each_pair's_order": {"agree": 1, "disagree": 0}}, "LAK against r²SCAN": {"on_each_member's_sign": {"agree": 2, "disagree": 0}, "on_each_pair's_order": {"agree": 1, "disagree": 0}, "mean_difference": 0.005, "mean_absolute_difference_as_percent_of_the_mean_size": 3.9, "mean_absolute_difference_in_changes_between_members_as_percent_of_their_mean_size": 3.9}, "PBEsol against r²SCAN": {"on_each_member's_sign": {"agree": 2, "disagree": 0}, "on_each_pair's_order": {"agree": 1, "disagree": 0}, "mean_difference": -0.005, "mean_absolute_difference_as_percent_of_the_mean_size": 7.4, "mean_absolute_difference_in_changes_between_members_as_percent_of_their_mean_size": 7.4}}}, {"quantity": "the change that the defect makes in an atom's Ti 2p binding energy, in eV", "methods_and_checks": ["XPS binding energies by ΔSCF in VASP 6.6.1, with plane waves to 420 eV and PAW potentials, in the meta-GGA r²SCAN, the meta-GGA LAK and the GGA PBEsol, each self-consistent. A binding energy is the total energy with one core electron taken from one atom, less the ground state's, with the atoms held. The valence electrons relax about the hole. The hole is spherical and has no spin, and the other core electrons are frozen, so there are no multiplets, spin–orbit splittings, satellites or widths. The structures were relaxed beforehand in our DFT code's r²SCAN. The runs have the one k-point (¼, ¼, 0), 0.2 eV of Gaussian smearing and no spin. The electron goes to the Fermi level, so the cell stays neutral. The hole's periodic images are removed by this study's own model of a Gaussian charge between grounded plates, with the oxide's calculated optical permittivity. The metal's electrons screen the hole, partly on its own atom, whose gain is counted in the bands within about 1 eV of the Fermi level. Holes are made only in the metal and within about 5.5 Å of it, since in so small a cell a further one and its images can pull the oxide's conduction band down to the Fermi level. The defect has the lowest form that a search found near its site, from starts that were built by rule or proposed by learned potentials. It's named as it was built, and its bonds show what it became. Only a few of the added and near atoms have a hole. Most near ones were picked for a bond to an added atom or for the largest change of their potential in our DFT code, so they aren't typical. The Fermi level sets its charge. Its own images are removed by that model too, with the static permittivity and a charge that is fitted to the far atoms' levels. Each binding energy is calculated as a difference from the same line in a gas, and put on an absolute scale by the measured Ti 2p₃/₂ at 465.4 eV in TiCl₄ (as given in Kahk, Faraday Discuss., 236, 364, 2022). A shift uses no measured value. Against measurements, this study's HSE06 values (r²SCAN's at metals) were off on average by 0.32 eV (28.4%) in 55 shifts of atoms at interfaces or defects (with the right sign in 50 of the 51 of 0.3 eV or more), 0.33 eV (12.1%) in 16 shifts between layers (with the right sign in 16 of the 16 of 0.3 eV or more) and 0.42 eV (42% of a typical shift of 1 eV) in 38 lines counted from another element's or from a metal's Fermi level. Our marks are 25% with nine right signs in ten for each of the first two groups, and 0.5 eV for the third. By those, the first misses. Without GeO₂'s values, whose miss led us to change Ge's PAW file, the first group was 0.29 eV (26.6%) off, and the first misses. 49 more measured values have no calculated one. A measured peak's assignment to a bonding is itself often inferred, and some were measured on another shell, as Ga's and Ge's 3d. As a test of the frozen core, HSE06's shifts between gas molecules were set against all-electron ΔSCF in PySCF: Ti 2p was, in one shift, 0.29 eV (7%) too large. Each value is one atom's, in one small model, and atoms of one bonding differ by a few tenths of an eV in a glass. The core is frozen but for the hole."], "members": [{"member": "F in place of O (built at O279), 2.1 Å into the amorphous SiO₂ from the electrode's outer plane at interface 2: Ti20, bonded to the added F, with bonds to five N and one F", "r²SCAN": -0.73, "LAK": -0.76, "PBEsol": -0.64}, {"member": "N in place of O (built at O279), 2.1 Å into the amorphous SiO₂ from the electrode's outer plane at interface 2: Ti20, bonded to the added N, with bonds to six N", "r²SCAN": -0.76, "LAK": -0.74, "PBEsol": -0.77}], "agreement": {"margin": 0.1, "all methods": {"on_each_member's_sign": {"agree": 2, "disagree": 0}, "on_each_pair's_order": {"agree": 0, "disagree": 0, "too_close_to_tell": 1}}, "LAK against r²SCAN": {"on_each_member's_sign": {"agree": 2, "disagree": 0}, "on_each_pair's_order": {"agree": 0, "disagree": 0, "too_close_to_tell": 1}, "mean_difference": -0.005, "mean_absolute_difference_as_percent_of_the_mean_size": 3.4, "mean_absolute_difference_in_changes_between_members_as_percent_of_their_mean_size": null}, "PBEsol against r²SCAN": {"on_each_member's_sign": {"agree": 2, "disagree": 0}, "on_each_pair's_order": {"agree": 0, "disagree": 0, "too_close_to_tell": 1}, "mean_difference": 0.04, "mean_absolute_difference_as_percent_of_the_mean_size": 6.7, "mean_absolute_difference_in_changes_between_members_as_percent_of_their_mean_size": null}}}]}